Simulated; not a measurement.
{"material": "CaHfO₃/PbHf₀.₂₅Sn₀.₇₅O₃ on PbHf₀.₂₅Sn₀.₇₅O₃(001)", "family": "junctions of perovskite oxides", "design": {"substrate": "PbHf0.25Sn0.75O3", "face": "001", "first": "CaHfO3", "second": "PbHf0.25Sn0.75O3"}, "junction": "CaHfO₃/PbHf₀.₂₅Sn₀.₇₅O₃ on PbHf₀.₂₅Sn₀.₇₅O₃(001)", "structure": "perovskite", "substrate": "PbHf₀.₂₅Sn₀.₇₅O₃", "face": "(001)", "method": {"program": "dft", "version": "0.2.0 for most permittivities and relaxations of superlattices", "settings": "PAW at 520 eV. Each layer is relaxed in r²SCAN as a strained bulk crystal. Its band edges are those of a dielectric-dependent hybrid, which is PBE0 with its share of exact exchange set once to the inverse of the layer's electronic permittivity in r²SCAN. r²SCAN adds the shifts from a finer k-mesh and from spin–orbit coupling. The potentials at the atoms of an r²SCAN superlattice line up the two layers, whose middles are held while the interfaces relax, and the barriers are the mean of its two interfaces'."}, "check_against_measurements": {"summary": "The barrier for holes was compared with five measured junctions (Schafranek et al., 2011; Treske et al., 2015; Baniecki et al., 2017; Kim et al., 2019; Hoffmann et al., 2026), which are too few for a verdict. Two of the five are photoemission values that their authors think 0.3 and 0.4 eV too small, and two more junctions were left out since laboratories disagree. Its mean error was 0.58 eV in a value, more than the measured values' mean size of 0.34 eV, and 0.43 eV in a change between two junctions, which beats predicting no change (0.73 eV) only through one of the five. Two barriers calculated as 1.1 eV were measured as 0.16 and 0.30 eV, and one calculated as −0.54 eV as 0.15 eV. HSE06, which hadn't been chosen beforehand, did better on the same five, with 0.37 eV in a value and 0.16 eV in a change. The barrier for electrons did worse than predicting no change, with a mean error of 1.2 eV on six junctions, whose values were derived from valence offsets and gaps, or from tunnelling fits that their authors call underestimates (Kim et al., 2017 and 2019; Cho et al., 2021). Alloys and the gaps are unchecked.", "properties": {"barrier for holes": {"bar": "missed, with too few cases, an error in a change of 0.43 eV, against a bar of 0.35 and 0.73 for predicting no change, and an error in a value of 0.58 eV, against a bar of 0.17", "least_change_taken_as_resolved": "0.75 eV"}}, "failed": {"barrier for electrons": "an error in a change of 0.83 eV, against a bar of 0.13 and 0.27 for predicting no change"}}, "warnings": "An alloy is one small ordered cell, the interfaces are undoped, and the atoms don't vibrate. Whether a layer could be grown, or would relax its strain, separate or take another structure, is untested. Each bulk layer keeps a centre of inversion, so a ferroelectric is calculated unpolarised. The superlattice's free planes can polarise. In five junctions with a titanate, barring their moves in the plane changed the r²SCAN line-up by up to 0.05 eV. Relaxed in the DFT code's r²SCAN, eleven alloys' lattice constants lay from 0.1% below to 0.8% above the interpolated ones, so an alloy's strains can be out by that much. Two B cations in equal amounts are in rock-salt order, whose gap may be far from a random alloy's. The layers share an AO plane at one interface and a BO₂ plane at the other, and the barriers are the mean of the two. Those planes leave no charge even where the cations' valences differ, so any electron gas is left out.", "definitions": "The barrier for electrons is the second layer's conduction edge less the first's, and that for holes is the first's valence edge less the second's. Of the four methods, the last is the result, and the only one that the check against measurements speaks of. The substrate only sets the lattice in the plane. Strain is positive under tension, against a lattice that in an alloy is interpolated linearly between calculated ones.", "barriers_from_the_first_layer_into_the_second_eV": {"r²SCAN": {"electrons": -1.229, "holes": -0.455}, "HSE06": {"electrons": -1.43, "holes": -0.648}, "dielectric-dependent hybrid": {"electrons": -1.646, "holes": -0.98}, "that hybrid with spin–orbit coupling": {"electrons": -1.808, "holes": -0.946}}, "calculated_alignment": "straddling (type I)", "layers": [{"material": "CaHfO₃", "is_an_ordered_model_of_an_alloy": false, "strains_along_the_cell_vectors_in_the_plane_percent": [2.34, 2.34], "principal_strains_in_the_plane_percent": [2.34, 2.34], "strain_along_the_growth_percent": -1.25, "mean_bonds_A": {"Hf–O": 2.1}, "mean_B_O_B_angles_degrees": {"in the plane": 149.5, "across the plane": 144.1}, "electronic_permittivity_r2scan": 4.08, "share_of_exact_exchange": 0.245, "orbitals_of_the_edges_r2scan": {"valence": {"O 2p": 0.985, "Hf 5p": 0.006, "Hf 4f": 0.008}, "conduction": {"O 2p": 0.028, "Hf 5d": 0.972}}, "gap_eV": {"r²SCAN": 4.816, "HSE06": 5.923, "dielectric-dependent hybrid": 6.628, "that hybrid with spin–orbit coupling": 6.55}, "structure_before_relaxing_A": {"symbols": ["O", "O", "O", "O", "O", "O", "O", "O", "O", "O", "O", "O", "Hf", "Hf", "Hf", "Hf", "Ca", "Ca", "Ca", "Ca"], "cell": [[5.773, 0.0, 0.0], [0.0, 5.773, 0.0], [0.0, 0.0, 7.867057]], "positions": [[1.298925, 1.587575, -0.196691], [4.185425, 1.298925, 0.196691], [1.587575, 4.474075, -0.196691], [4.474075, 4.185425, 0.196691], [0.288629, 0.0, 1.966764], [2.597871, 2.8865, 1.966764], [1.298925, 1.587575, 4.130219], [4.185425, 1.298925, 3.736838], [1.587575, 4.474075, 4.130219], [4.474075, 4.185425, 3.736838], [-0.288629, 0.0, 5.900293], [3.175129, 2.8865, 5.900293], [0.0, 0.0, 0.0], [2.8865, 2.8865, 0.0], [0.0, 0.0, 3.933529], [2.8865, 2.8865, 3.933529], [2.8865, 0.0, 1.966764], [0.0, 2.8865, 1.966764], [2.8865, 0.0, 5.900293], [0.0, 2.8865, 5.900293]]}, "structure_after_relaxing_A": {"symbols": ["O", "O", "O", "O", "O", "O", "O", "O", "O", "O", "O", "O", "Hf", "Hf", "Hf", "Hf", "Ca", "Ca", "Ca", "Ca"], "cell": [[5.773, 0.0, 0.0], [0.0, 5.773, 0.0], [0.0, 0.0, 7.87711]], "positions": [[1.187565, 1.699511, 7.455479], [4.074065, 1.186989, 0.421631], [1.698935, 4.586011, 7.455479], [4.585435, 4.073489, 0.421631], [0.601049, 0.216088, 1.969277], [2.285451, 3.102588, 1.969277], [1.187565, 1.699511, 4.360186], [4.074065, 1.186989, 3.516924], [1.698935, 4.586011, 4.360186], [4.585435, 4.073489, 3.516924], [5.171951, -0.216088, 5.907832], [3.487549, 2.670412, 5.907832], [-0.0, 0.0, -0.0], [2.8865, 2.8865, -0.0], [0.0, 0.0, 3.938555], [2.8865, 2.8865, 3.938555], [2.944468, -0.249964, 1.969277], [-0.057968, 2.636536, 1.969277], [2.828532, 0.249964, 5.907832], [0.057968, 3.136464, 5.907832]]}}, {"material": "PbHf₀.₂₅Sn₀.₇₅O₃", "is_an_ordered_model_of_an_alloy": true, "strains_along_the_cell_vectors_in_the_plane_percent": [0.0, 0.0], "principal_strains_in_the_plane_percent": [0.0, 0.0], "strain_along_the_growth_percent": -0.19, "mean_bonds_A": {"Hf–O": 2.078, "Sn–O": 2.067}, "mean_B_O_B_angles_degrees": {"in the plane": 160.8, "across the plane": 159.9}, "electronic_permittivity_r2scan": 5.59, "share_of_exact_exchange": 0.179, "orbitals_of_the_edges_r2scan": {"valence": {"O 2p": 0.767, "Pb 6s": 0.221}, "conduction": {"O 2s": 0.153, "O 2p": 0.241, "Hf 6s": 0.005, "Hf 5d": 0.019, "Sn 5s": 0.308, "Pb 6s": 0.018, "Pb 6p": 0.255}}, "gap_eV": {"r²SCAN": 3.132, "HSE06": 3.845, "dielectric-dependent hybrid": 4.002, "that hybrid with spin–orbit coupling": 3.796}, "structure_before_relaxing_A": {"symbols": ["O", "O", "O", "O", "O", "O", "O", "O", "O", "O", "O", "O", "Hf", "Sn", "Sn", "Sn", "Pb", "Pb", "Pb", "Pb"], "cell": [[5.773, 0.0, 0.0], [0.0, 5.773, 0.0], [0.0, 0.0, 8.164]], "positions": [[1.298925, 1.587575, -0.204106], [4.185425, 1.298925, 0.204106], [1.587575, 4.474075, -0.204106], [4.474075, 4.185425, 0.204106], [0.288641, 0.0, 2.041], [2.597859, 2.8865, 2.041], [1.298925, 1.587575, 4.286106], [4.185425, 1.298925, 3.877894], [1.587575, 4.474075, 4.286106], [4.474075, 4.185425, 3.877894], [-0.288641, 0.0, 6.123], [3.175141, 2.8865, 6.123], [0.0, 0.0, 0.0], [2.8865, 2.8865, 0.0], [0.0, 0.0, 4.082], [2.8865, 2.8865, 4.082], [2.8865, 0.0, 2.041], [0.0, 2.8865, 2.041], [2.8865, 0.0, 6.123], [0.0, 2.8865, 6.123]]}, "structure_after_relaxing_A": {"symbols": ["O", "O", "O", "O", "O", "O", "O", "O", "O", "O", "O", "O", "Hf", "Sn", "Sn", "Sn", "Pb", "Pb", "Pb", "Pb"], "cell": [[5.773, 0.0, 0.0], [0.0, 5.773, 0.0], [-0.001557, 0.022695, 8.148614]], "positions": [[1.331125, 1.590728, 7.88663], [4.198123, 1.329115, 0.265422], [1.573321, 4.46658, 7.883193], [4.440318, 4.204967, 0.261984], [0.333475, 0.023279, 2.055422], [2.502847, 2.946049, 2.050385], [1.272109, 1.62582, 4.35693], [4.154251, 1.285309, 3.781767], [1.617192, 4.510386, 4.366847], [4.499334, 4.169874, 3.791684], [5.437968, -0.000584, 6.093193], [3.268596, 2.849645, 6.098229], [-0.0, 0.0, -0.0], [2.8865, 2.8865, 0.0], [-0.000778, 0.011347, 4.074307], [2.885722, 2.897847, 4.074307], [2.930627, -0.07507, 2.041879], [-0.036187, 2.828828, 2.045858], [2.840816, 0.097765, 6.106735], [0.03463, 2.966867, 6.102757]]}}], "superlattice": {"thicknesses_A": {"CaHfO₃": 21.7, "PbHf₀.₂₅Sn₀.₇₅O₃": 26.5}, "atoms_held": [1, 3, 6, 8, 11, 14, 17, 20, 23, 26, 29, 31, 34, 36, 39, 42, 45, 48, 51, 53, 56, 59, 63, 66, 70, 73, 76, 79, 82, 85, 89, 92, 95, 98, 102, 105, 108, 111, 115, 118], "structure_before_relaxing_A": {"symbols": ["O", "O", "O", "O", "O", "O", "O", "O", "O", "O", "O", "O", "O", "O", "O", "O", "O", "O", "O", "O", "O", "O", "O", "O", "O", "O", "O", "O", "O", "O", "O", "O", "O", "Hf", "Hf", "Hf", "Hf", "Hf", "Hf", "Hf", "Hf", "Hf", "Hf", "Hf", "Ca", "Ca", "Ca", "Ca", "Ca", "Ca", "Ca", "Ca", "Ca", "Ca", "Ca", "O", "O", "O", "O", "O", "O", "O", "O", "O", "O", "O", "O", "O", "O", "O", "O", "O", "O", "O", "O", "O", "O", "O", "O", "O", "O", "O", "O", "O", "O", "O", "O", "O", "O", "O", "O", "O", "O", "O", "Hf", "Hf", "Hf", "Sn", "Sn", "Sn", "Sn", "Sn", "Sn", "Sn", "Sn", "Sn", "Sn", "Pb", "Pb", "Pb", "Pb", "Pb", "Pb", "Pb", "Pb", "Pb", "Pb", "Pb", "Pb", "Pb"], "cell": [[5.773, 0.0, 0.0], [0.0, 5.773, 0.0], [-0.00506, 0.073759, 48.145048]], "positions": [[1.182505, 1.77327, 47.723417], [1.187565, 1.699511, 7.455479], [1.187565, 1.699511, 15.332589], [4.074065, 1.186989, 8.298741], [4.074065, 1.186989, 16.175851], [1.693875, 4.65977, 47.723417], [1.698935, 4.586011, 7.455479], [1.698935, 4.586011, 15.332589], [4.585435, 4.073489, 8.298741], [4.585435, 4.073489, 16.175851], [0.601049, 0.216088, 1.969277], [0.601049, 0.216088, 9.846387], [0.601049, 0.216088, 17.723497], [2.285451, 3.102588, 1.969277], [2.285451, 3.102588, 9.846387], [2.285451, 3.102588, 17.723497], [1.187565, 1.699511, 4.360186], [1.187565, 1.699511, 12.237296], [1.187565, 1.699511, 20.114406], [4.074065, 1.186989, 3.516924], [4.074065, 1.186989, 11.394034], [4.074065, 1.186989, 19.271144], [1.698935, 4.586011, 4.360186], [1.698935, 4.586011, 12.237296], [1.698935, 4.586011, 20.114406], [4.585435, 4.073489, 3.516924], [4.585435, 4.073489, 11.394034], [4.585435, 4.073489, 19.271144], [5.171951, 5.556912, 5.907832], [5.171951, 5.556912, 13.784942], [3.487549, 2.670412, 5.907832], [3.487549, 2.670412, 13.784942], [3.487549, 2.670412, 21.662052], [-0.0, -0.0, 0.0], [-0.0, 5.773, 7.87711], [-0.0, 5.773, 15.75422], [2.8865, 2.8865, 7.87711], [2.8865, 2.8865, 15.75422], [-0.0, 5.773, 3.938555], [-0.0, 5.773, 11.815665], [-0.0, 5.773, 19.692775], [2.8865, 2.8865, 3.938555], [2.8865, 2.8865, 11.815665], [2.8865, 2.8865, 19.692775], [2.944468, 5.523036, 1.969277], [2.944468, 5.523036, 9.846387], [2.944468, 5.523036, 17.723497], [5.715032, 2.636536, 1.969277], [5.715032, 2.636536, 9.846387], [5.715032, 2.636536, 17.723497], [2.828532, 0.249964, 5.907832], [2.828532, 0.249964, 13.784942], [0.057968, 3.136464, 5.907832], [0.057968, 3.136464, 13.784942], [0.057968, 3.136464, 21.662052], [1.332293, 1.573707, 23.437222], [1.330736, 1.596402, 31.585836], [1.329179, 1.619097, 39.73445], [4.197734, 1.334789, 23.964628], [4.196177, 1.357484, 32.113242], [4.19462, 1.380179, 40.261856], [4.198123, 1.329115, 0.265422], [1.574489, 4.449559, 23.433785], [1.572932, 4.472254, 31.582399], [1.571375, 4.494949, 39.731013], [4.439929, 4.210641, 23.96119], [4.438372, 4.233336, 32.109804], [4.436815, 4.256031, 40.258418], [4.440318, 4.204967, 0.261984], [0.333086, 5.801953, 25.754628], [0.331529, 5.824648, 33.903242], [0.329972, 0.074343, 42.051856], [2.502458, 2.951723, 25.749591], [2.500901, 2.974418, 33.898205], [2.499344, 2.997113, 42.046819], [1.27172, 1.631494, 28.056136], [1.270163, 1.654189, 36.20475], [1.268606, 1.676884, 44.353364], [4.153862, 1.290983, 27.480973], [4.152305, 1.313678, 35.629587], [4.150748, 1.336373, 43.778201], [1.616803, 4.51606, 28.066053], [1.615246, 4.538755, 36.214667], [1.613689, 4.56145, 44.363281], [4.498945, 4.175548, 27.49089], [4.497388, 4.198243, 35.639504], [4.495831, 4.220938, 43.788118], [5.439136, 5.755395, 21.643785], [5.437579, 5.77809, 29.792399], [5.436022, 5.800785, 37.941013], [5.434465, 5.82348, 46.089627], [3.268207, 2.855319, 29.797435], [3.26665, 2.878014, 37.946049], [3.265093, 2.900709, 46.094663], [-0.000389, 5.778674, 23.699206], [-0.001946, 5.801369, 31.84782], [-0.003503, 5.824064, 39.996434], [2.886111, 2.892174, 23.699206], [2.884554, 2.914869, 31.84782], [2.882997, 2.937564, 39.996434], [2.8865, 2.8865, -0.0], [-0.001167, 5.790021, 27.773513], [-0.002724, 5.812716, 35.922127], [-0.004281, 5.835411, 44.070741], [2.885333, 2.903521, 27.773513], [2.883776, 2.926216, 35.922127], [2.882219, 2.948911, 44.070741], [2.930238, 5.703604, 25.741085], [2.928681, 5.726299, 33.889699], [2.927124, 5.748994, 42.038313], [5.736424, 2.834502, 25.745064], [5.734867, 2.857197, 33.893678], [5.73331, 2.879892, 42.042292], [2.841984, 0.080744, 21.657327], [2.840427, 0.103439, 29.805941], [2.83887, 0.126134, 37.954555], [2.837313, 0.148829, 46.103169], [0.034241, 2.972541, 29.801963], [0.032684, 2.995236, 37.950577], [0.031127, 3.017931, 46.099191]]}, "structure_after_relaxing_A": {"symbols": ["O", "O", "O", "O", "O", "O", "O", "O", "O", "O", "O", "O", "O", "O", "O", "O", "O", "O", "O", "O", "O", "O", "O", "O", "O", "O", "O", "O", "O", "O", "O", "O", "O", "Hf", "Hf", "Hf", "Hf", "Hf", "Hf", "Hf", "Hf", "Hf", "Hf", "Hf", "Ca", "Ca", "Ca", "Ca", "Ca", "Ca", "Ca", "Ca", "Ca", "Ca", "Ca", "O", "O", "O", "O", "O", "O", "O", "O", "O", "O", "O", "O", "O", "O", "O", "O", "O", "O", "O", "O", "O", "O", "O", "O", "O", "O", "O", "O", "O", "O", "O", "O", "O", "O", "O", "O", "O", "O", "O", "Hf", "Hf", "Hf", "Sn", "Sn", "Sn", "Sn", "Sn", "Sn", "Sn", "Sn", "Sn", "Sn", "Pb", "Pb", "Pb", "Pb", "Pb", "Pb", "Pb", "Pb", "Pb", "Pb", "Pb", "Pb", "Pb"], "cell": [[5.773, 0.0, 0.0], [0.0, 5.773, 0.0], [-0.00506, 0.073759, 48.145048]], "positions": [[1.189318, 1.791467, 47.877241], [1.187565, 1.699511, 7.455479], [1.187313, 1.700453, 15.322506], [4.074065, 1.186989, 8.298741], [4.065446, 1.180487, 16.171618], [1.690345, 4.664929, 47.896152], [1.698935, 4.586011, 7.455479], [1.699373, 4.588379, 15.342886], [4.585435, 4.073489, 8.298741], [4.585722, 4.074586, 16.181393], [0.557105, 0.204243, 1.970983], [0.601049, 0.216088, 9.846387], [0.598257, 0.236499, 17.719147], [2.313017, 3.084127, 1.97345], [2.285451, 3.102588, 9.846387], [2.290414, 3.094044, 17.721989], [1.183433, 1.687969, 4.353857], [1.187565, 1.699511, 12.237296], [1.107345, 1.772362, 20.075814], [4.051111, 1.153623, 3.525124], [4.074065, 1.186989, 11.394034], [4.067118, 1.22172, 19.265126], [1.699637, 4.575226, 4.345523], [1.698935, 4.586011, 12.237296], [1.643888, 4.571371, 20.012518], [4.605688, 4.040017, 3.528687], [4.585435, 4.073489, 11.394034], [4.525845, 4.13008, 19.282046], [5.167319, 5.549662, 5.91066], [5.171951, 5.556912, 13.784942], [3.489296, 2.662389, 5.908326], [3.487549, 2.670412, 13.784942], [3.421042, 2.91989, 21.699421], [-0.008511, -0.026829, 0.014191], [0.0, 5.773, 7.87711], [-0.003745, 5.781441, 15.751743], [2.8865, 2.8865, 7.87711], [2.88667, 2.881715, 15.752927], [-0.015061, 5.762714, 3.944628], [0.0, 5.773, 11.815665], [-0.018984, 5.793501, 19.671614], [2.89422, 2.875192, 3.941963], [2.8865, 2.8865, 11.815665], [2.858093, 2.858036, 19.695036], [2.908132, 5.516476, 1.941505], [2.944468, 5.523036, 9.846387], [2.934996, 5.499064, 17.716128], [5.727153, 2.628912, 1.945584], [5.715032, 2.636536, 9.846387], [5.716378, 2.666893, 17.752525], [2.822847, 0.245978, 5.898706], [2.828532, 0.249964, 13.784942], [0.059014, 3.131112, 5.899999], [0.057968, 3.136464, 13.784942], [0.042589, 3.148984, 21.728394], [1.237711, 1.664321, 23.344203], [1.330736, 1.596402, 31.585836], [1.355367, 1.609219, 39.726552], [4.142287, 1.292604, 23.993326], [4.196177, 1.357484, 32.113242], [4.252991, 1.451128, 40.266324], [4.130203, 1.271364, 0.397243], [1.557164, 4.451065, 23.36887], [1.572932, 4.472254, 31.582399], [1.549823, 4.486157, 39.725794], [4.478168, 4.176252, 24.011495], [4.438372, 4.233336, 32.109804], [4.386456, 4.321128, 40.263716], [4.510928, 4.151041, 0.4009], [0.341176, 5.749809, 25.761139], [0.331529, 5.824648, 33.903242], [0.330977, 0.127066, 42.050331], [2.492838, 2.9287, 25.741667], [2.500901, 2.974418, 33.898205], [2.504363, 3.074473, 42.04505], [1.314062, 1.586799, 28.094277], [1.270163, 1.654189, 36.20475], [1.318318, 1.655826, 44.347092], [4.167818, 1.303585, 27.481593], [4.152305, 1.313678, 35.629587], [4.264964, 1.470328, 43.753244], [1.575906, 4.472408, 28.08877], [1.615246, 4.538755, 36.214667], [1.567445, 4.535505, 44.357704], [4.459841, 4.209433, 27.478691], [4.497388, 4.198243, 35.639504], [4.385771, 4.349981, 43.748639], [5.370264, 5.579596, 21.700428], [5.434877, 5.766706, 29.795623], [5.436022, 5.800785, 37.941013], [5.463834, 5.932016, 46.09484], [3.271474, 2.843862, 29.798413], [3.26665, 2.878014, 37.946049], [3.230857, 3.102816, 46.117723], [-0.007626, 5.828657, 23.710805], [-0.001946, 5.801369, 31.84782], [-0.000154, 5.830438, 39.997396], [2.882404, 2.893878, 23.692773], [2.884554, 2.914869, 31.84782], [2.8809, 2.942807, 39.995743], [2.878712, 2.866441, 0.019811], [0.004962, 5.79914, 27.779503], [-0.002724, 5.812716, 35.922127], [-0.006989, 5.838662, 44.067055], [2.878514, 2.902234, 27.773675], [2.883776, 2.926216, 35.922127], [2.887844, 2.942974, 44.069062], [2.96394, 5.724094, 25.78028], [2.928681, 5.726299, 33.889699], [2.939436, 5.671582, 42.037574], [5.718559, 2.93044, 25.737941], [5.734867, 2.857197, 33.893678], [5.708969, 2.826946, 42.039861], [2.829009, 0.034926, 21.71531], [2.837818, 0.119978, 29.804822], [2.83887, 0.126134, 37.954555], [2.820819, -0.060658, 46.0801], [0.044942, 2.986297, 29.809663], [0.032684, 2.995236, 37.950577], [0.061306, 2.862708, 46.074017]]}}, "run_times": ["r²SCAN relaxation of a strained layer in the DFT code, 4 runs (20 atoms): 63 to 138 s each on 16 vCPUs (AMD EPYC, Intel Xeon).", "r²SCAN bands and permittivity of a strained layer in the DFT code, 2 runs (20 atoms): 142 to 235 s each on 16 vCPUs (AMD EPYC, Intel Xeon).", "r²SCAN, HSE06, dielectric-dependent hybrid and spin–orbit levels of a strained layer in the DFT code, 2 runs (20 atoms): 293 to 320 s each on 16 vCPUs (Intel Xeon).", "r²SCAN relaxation of the superlattice (120 atoms): 362 s on 16 vCPUs (Intel Xeon)."]}